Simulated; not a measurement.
{"formula": "FeCoGaGe", "space_group": "F-43m", "property": "altermagnetism and spin splitting", "method": {"name": "r²SCAN", "program": "dft", "known_error": "Its classing of a given order agreed with a second analysis for all 137 antiferromagnets in our tests, so it is as sure as the calculated order and structure."}, "notes": ["The remaining notes are on the crystal's structure and ground state.", "r²SCAN puts the magnetic metals Cr, Fe and Co too low in energy beside many of their compounds, so one that has been made can seem unstable, most of all where that element is among its competing phases.", "r²SCAN can give a metal moments that are too large, or that the real one lacks, and can choose the wrong order."], "caution": "The crystal's structure or ground state is in some doubt; see the notes after the results.", "structure": {"cell": {"a": 5.757}, "sites": [["Fe", "4a", 0, 0, 0], ["Co", "4b", 0.5, 0.5, 0.5], ["Ga", "4c", 0.25, 0.25, 0.25], ["Ge", "4d", 0.75, 0.75, 0.75]], "relaxed_in": "r²SCAN", "starting_structure": "a calculated one from the Alexandria database"}, "values": {"is_altermagnet": false, "largest_spin_moment_within_a_sphere_μB": 1.73}, "ground_state": {"method": "r²SCAN", "program": "dft", "energy_above_hull_meV_per_atom": 213, "magnetic_order": "antiferromagnetic"}, "notes_on_the_results": {"notes": ["In the calculated order, spins are opposed in 2/3 of the Fe–Fe pairs at 4.07 Å and in none at 5.76 Å. The real crystal's pattern can be another.", "It isn't an altermagnet, since a translation takes one spin's atoms to the other's, which makes the two spins' bands the same at every k-point. None of the orders that were searched is one.", "The remaining notes are on the crystal's structure and ground state.", "In its magnetic order, a distortion strains the crystal by up to 1.7%, which is averaged out in the structure that is given."]}}